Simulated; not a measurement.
{"formula": "ScNiBi", "space_group": "F-43m", "property": "infrared spectrum", "method": {"name": "r²SCAN, from the harmonic vibrations at Γ and the Born charges", "program": "dft", "known_error": "In our tests of r²SCAN on 200 measured infrared and Raman lines of 41 crystals, half of the frequencies were within 1.6% and nine in ten within 7%, soft ones worst, but no intensity was compared with a measurement."}, "notes": ["By symmetry, the optical modes are 2T2, seen in both Raman and infrared spectra.", "The values leave out spin–orbit coupling.", "The remaining notes are on the crystal's structure and ground state.", "Without spin–orbit coupling, the gap in r²SCAN of a compound of Pb, Bi or Po can be far wider than the real one, as it is in PbTe and Bi₂Te₃."], "caution": "Some of these results are doubtful; see the notes after them.", "structure": {"cell": {"a": 6.21}, "sites": [["Sc", "4a", 0, 0, 0], ["Ni", "4c", 0.25, 0.25, 0.25], ["Bi", "4b", 0.5, 0.5, 0.5]], "relaxed_in": "r²SCAN", "starting_structure": "a calculated one from the Materials Project"}, "values": {"infrared_active_lines": 2, "strongest_line_cm-1": null}, "ground_state": {"method": "r²SCAN", "program": "dft", "energy_above_hull_meV_per_atom": 0, "magnetic_order": "none"}, "notes_on_the_results": {"notes": ["In r²SCAN the gap is only 0.26 eV, under the 0.3 eV that we ask of an infrared spectrum. So the spectrum's numbers are only as calculated, and none but the number of lines counts as a value.", "The Born charges, as means over directions and each element's atoms, are 2.12 for Sc, −2.70 for Ni and 0.59 for Bi. A flat surface's strongest phonon polariton, at which the permittivity is −1, lies at 238 cm⁻¹.", "The lines are at their harmonic, transverse frequencies. Stability away from Γ wasn't calculated. Intensities are areas, averaged over directions and for a mole of the formula as it's written. A relative one has the largest as 100. Only the main shares of the kinetic energy are given. A line with no motion named may still stretch bonds."]}, "run_times": {"this_property": ["r²SCAN DFPT Γ-point phonons, permittivity and Born charges with their ground state (3 atoms, 7×7×7 k-mesh, 7×7×7 k-mesh for the density and further k-points of its own for the field's response): 20 s on 4 vCPUs (AMD EPYC)."]}}